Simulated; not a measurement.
{"formula": "TiPd8Al2", "space_group": "C2/m", "property": "orbital make-up of the electronic states", "method": {"name": "r²SCAN, with Löwdin's projections of the states", "program": "our DFT code", "known_error": "In our tests on 61 crystals, our DFT code and VASP agreed within 0.05 eV on a centre and 1 point on a share nine times in ten, but another choice of orbitals often changes a share by 10 to 60% of itself, and typically moves a centre by 0.1 eV, or by 0.3 for an early metal's d and 0.7 for a metal's p."}, "notes": ["Our DFT code projects the states on free atoms' orbitals, made orthogonal by Löwdin's method, and our own script averages over energy, so counts and shares are approximate.", "A shell's centre is the mean energy of the middle 80% of its filled states, over all its element's atoms, and its marks are the means around their 10% and 90% points. Its count includes its share of the bonds, so a formally empty shell has one too.", "Energies are from the Fermi level, and states are counted down to −12 eV, or −17 for Ti 3d and Al 3p. A shell may have gaps between its marks, so its centre is a mean and needn't be a level. Weight in a distant band can pull a mark far out, and the centre too.", "Densities of states are of both spins, and are converged to about 5%, except beside narrow peaks and in dips. Those at the Fermi level are averaged over about 0.1 eV, so beside a steep edge they take in its tail.", "The rest of the states lies in shells that aren't named, such as most elements' outer s, or in no orbital, as between the atoms. Most metals' empty p shells aren't projected on, so their neighbours' counts and shares take in part of that weight."], "values": {"filled_shells": {"Ti 3d": {"electrons_per_atom": 2.6, "centre_eV": -2.41, "lower_mark_eV": -4.8, "upper_mark_eV": -0.2}, "Pd 4d": {"electrons_per_atom": 9.3, "centre_eV": -3.11, "lower_mark_eV": -5.0, "upper_mark_eV": -1.2}, "Al 3p": {"electrons_per_atom": 2.1, "centre_eV": -3.92, "lower_mark_eV": -6.4, "upper_mark_eV": -0.7}}, "states_at_the_fermi_level_per_eV_per_atom": 0.49, "mean_states_per_eV_per_atom_in_ranges_from_the_fermi_level": {"−1.5 to 0 eV": 0.83, "−0.3 to 0 eV": 0.52, "0 to 0.3 eV": 0.51, "0 to 1.5 eV": 0.51}, "shares_at_the_fermi_level_percent": {"Pd 4d": 37, "Ti 3d": 27, "Al 3p": 14, "the rest": 22}, "states_at_the_fermi_level_per_eV_per_atom_of_its_element": {"Ti 3d": 1.44, "Pd 4d": 0.25, "Al 3p": 0.37}}, "structure": {"cell": {"a": 13.556, "b": 4.063, "c": 6.259, "beta": 110.58}, "sites": [["Ti", "2a", 0, 0, 0], ["Pd", "4i", 0.1071, 0, 0.4614], ["Pd", "4i", 0.1768, 0, 0.9304], ["Pd", "4i", 0.3486, 0, 0.791], ["Pd", "4i", 0.4606, 0, 0.269], ["Al", "4i", 0.2841, 0, 0.346]], "relaxed_in": "r²SCAN", "starting_structure": "a calculated one from the Alexandria database"}, "ground_state": {"method": "r²SCAN", "program": "our DFT code", "energy_above_hull_meV_per_atom": 62, "magnetic_order": "none"}, "notes_on_the_results": {"notes": ["Within 1.5 eV of the Fermi level the density of states, per eV and atom and averaged over about 0.1 eV, is highest (1.52) at the lower end of that range. Within 1.5 eV of the Fermi level it is lowest (0.40) at +1.15 eV."]}, "run_times": {"this_property": ["Our DFT code, r²SCAN single point with density of states (11 atoms, 486 k-points, 3,179-point k-mesh for the density of states): 77 s on 16 vCPUs (Intel Xeon)."]}}